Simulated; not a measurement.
{"formula": "Li2Cd2SbP", "space_group": "R3m", "property": "refractive index and optical absorption", "method": {"name": "r²SCAN by independent particles, moved to HSE06's gap, without excitons, local fields, phonons or spin–orbit coupling", "program": "dft", "known_error": "In our test on PbTe, whose gap spin–orbit coupling nearly closes, this method falsely made it a solar cell of 28% efficiency."}, "notes": ["The remaining notes are on the crystal's structure and ground state.", "With spin–orbit coupling a gap in r²SCAN is usually too narrow, so it needn't be nearer the real one than the gap without."], "caution": "Some of these results are doubtful; see the notes after them.", "values": {"refractive_index_at_long_wavelengths": 3.34, "electronic_permittivity": 11.2, "refractive_index_at_589_nm": 3.78, "refractive_index_at_589_nm_by_polarisation": {"across c": 3.85, "along c": 3.65}, "birefringence_at_long_wavelengths": 0.043, "birefringence_at_589_nm": 0.191, "abbe_number": null, "onset_of_direct_absorption_at_1_per_μm_eV": 0.5, "onset_above_band_gap_eV": 0.12, "onset_of_direct_absorption_at_10_per_μm_eV": 2.19, "direct_absorption_at_589_nm_per_μm": 8.1, "efficiency_of_an_ideal_solar_cell_0.5_μm_thick_by_direct_absorption_percent": 7.6}, "structure": {"cell": {"a": 4.525, "c": 22.137}, "sites": [["Li", "3a", 0, 0, 0], ["Li", "3a", 0, 0, 0.488], ["Cd", "3a", 0, 0, 0.2368], ["Cd", "3a", 0, 0, 0.7484], ["Sb", "3a", 0, 0, 0.6185], ["P", "3a", 0, 0, 0.1179]], "relaxed_in": "r²SCAN", "starting_structure": "a calculated one, made by putting other elements into a structure from the Materials Project or the Crystallography Open Database and relaxing it with the learned potential PET-OMat"}, "ground_state": {"method": "r²SCAN", "program": "dft", "energy_above_hull_meV_per_atom": 35, "magnetic_order": "none"}, "notes_on_the_results": {"notes": ["Spin–orbit coupling takes much of HSE06's gap, so this spectrum, which lacks it, may be far from the real one.", "Every transition is moved up by 0.23 eV, which makes the least direct gap 0.38 eV, as in HSE06. That is also its band gap.", "The transition across r²SCAN's least direct gap, at Γ, is allowed: its Kane energy 2|p|²/m is 1.99 eV, as a mean over polarisations (3.0 across c and 0.00 along c). That is summed over the 2 transitions within about 0.03 eV of the lowest.", "Some polarisation reaches 1 per μm at 0.42 eV, and at 0.84 eV all of them do, a spread of 0.42 eV. By axis, it is first reached at 0.42 eV across c and 0.84 eV along c.", "Up to 7 eV, the mean ε₂, smoothed by 0.1 eV, has a peak of 23 at 4.2 eV.", "Light of 589 nm lies above the direct gap, so the index there is the real part of a complex one, which we haven't tested and which can change fast with the wavelength. The mean index rises by 0.2619 from 656 to 486 nm, for an Abbe number of 10.6, which doesn't count, since the crystal absorbs at or near those wavelengths.", "Sunlight (AM1.5G) offers 67.2 mA/cm² above the band gap of 0.38 eV, of which a film 500 nm thick on a mirror, with no reflection at its front, absorbs 60.2. With only the radiative loss of a perfect absorber with that gap, a film's efficiency would be 7.6%. That is as uncertain as the absorption near the edge.", "The shift exceeds the gap that it corrects, so the strength of the absorption near the edge is uncertain. If p, d or f levels of Sb form a band edge, spin–orbit coupling mixes them, which can shrink the spread between polarisations.", "Spin–orbit coupling, which is left out, narrows the least direct gap by 0.21 eV, and may move the onsets by as much. The absorption at 589 nm could then be much stronger. A solar cell's efficiency could be far from this one.", "Spin–orbit coupling may invert these bands, which would make this spectrum's edge false.", "The onsets share the error of HSE06's gap. In our tests on 27 semiconductors to which it gave under 1 eV, HSE06 missed the measured gap by 0.2 eV on average.", "The remaining notes are on the crystal's structure and ground state.", "In r²SCAN, a gap as narrow as this crystal's is often half the real one, or less."]}, "run_times": {"this_property": ["HSE06 single point with band energies, 3 runs (6 atoms, 108 k-points): from 11 s (bands at 1 k-point) to 33 s (bands at 3 k-points) on 16 vCPUs, summing to 56 s.", "r²SCAN single point with independent-particle optics (6 atoms, 256 k-points, 59 bands, k·p interpolation between the k-points): 27 s on 4 vCPUs (AMD EPYC).", "r²SCAN single point with independent-particle optics (6 atoms, 256 k-points, 1 k-point for the optics, 9 empty bands): 11 s on 4 vCPUs (AMD EPYC).", "Together these used 17 vCPU-minutes."]}}